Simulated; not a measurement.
{"formula": "La5Sb2NSe", "space_group": "P4/mmm", "property": "optical response and colour of a metal", "method": {"name": "r²SCAN+rVV10", "program": "dft", "known_error": "In our tests on 21 metals, its reflectance near 633 nm missed the measured one by 4 percentage points in the median, but by 19 to 28 in copper, TiN and AuAl₂, and in an earlier test by 38 in VN."}, "notes": ["The spectrum is that of independent particles, without local fields or spin–orbit coupling. The free electrons' damping isn't calculated, but taken as 0.1 eV. The transitions between bands are smeared by 0.1 eV, and their lifetimes, which would smooth peaks and dips, are left out.", "A reflectance is a flat surface's at normal incidence, and the colour is that of its mirror reflection in daylight. They and ε are means over polarisations. The film is free-standing and has that mean ε, and the sunlight is AM1.5G. The sphere is far smaller than the wavelength, and a value for a range is a mean over photon energy. The dip is the lowest clear local minimum from 390 to 750 nm, and its place is only rough.", "r²SCAN+rVV10 misplaces the f levels of La, so the transitions from or to them are unreliable.", "The lowest plasmon is taken as the first energy at which ε₁ rises through zero with an ε₂ under 2, or under 5 if that zero is sharp. The strongest peak of energy loss can lie far higher. Over 8 eV ε₁ often grazes zero, so the plasmon can be many eV wide, and another zero could have counted. Its energy hasn't been tested against measurement."], "structure": {"cell": {"a": 4.762, "c": 11.742}, "sites": [["La", "1a", 0, 0, 0], ["La", "2e", 0, 0.5, 0.5], ["La", "2h", 0.5, 0.5, 0.2483], ["Sb", "2g", 0, 0, 0.2847], ["N", "1d", 0.5, 0.5, 0.5], ["Se", "1c", 0.5, 0.5, 0]], "relaxed_in": "r²SCAN+rVV10", "starting_structure": "a calculated one from the Alexandria database"}, "values": {"unscreened_plasma_energy_of_free_electrons_eV": 2.93, "least_unscreened_plasma_energy_over_polarisations_eV": 1.79, "polarisation_of_plasmon_and_onset": "across c", "lowest_plasmon_eV": 11.17, "interband_onset_eV": null, "reflectance_percent": {"450 nm": 31, "550 nm": 27, "633 nm": 25, "650 nm": 24}, "permittivity_at_633_nm": {"ε1": 4.2, "ε2": 5.7}, "dip_in_reflectance": {"wavelength_nm": 690, "reflectance_percent": 22}, "interband_ε2": {"0.5 eV": 47, "0.75 eV": 23, "1 eV": 14, "1.25 eV": 11, "1.5 eV": 6.1, "2 eV": 5.9, "3 eV": 7.3, "5 eV": 9.3}, "colour_CIELAB": {"L*": 59, "a*": 0, "b*": -5, "C*": 5}, "sunlight_absorbed_by_an_opaque_piece_percent": 57, "daylight_through_a_10_nm_film_percent": 54, "width_of_hyperbolic_range_eV": 0.0, "absorption_of_a_small_sphere_in_water_um2_per_um3": {"400 to 700 nm": 15, "700 to 1350 nm": 16}, "mean_interband_ε2_from_800_to_2500_nm": 18}, "ground_state": {"method": "r²SCAN+rVV10", "program": "dft", "energy_above_hull_meV_per_atom": 113, "magnetic_order": "none"}, "notes_on_the_results": {"notes": ["The free electrons' plasma energy is 2.93 eV (3.4 across c and 1.8 along c). The plasmon is given for light polarised across c, where the crystal conducts best. That polarisation's ε₁ first rises through zero at 1.69 eV, but with an ε₂ of 3.9 that is too damped to count as a plasmon. With such a loss a zero counts only if its width is under a fifth of its energy, and this one's width is 0.43 eV. The lowest zero that is sharp, or has little loss, is the plasmon at 11.17 eV.", "Up to 8 eV, the mean ε₂ of the transitions between bands has a local peak of 9.7 at 5.1 eV. For light polarised across c, the ε₂ of the transitions between bands is already over 1 at 0.3 eV, the lowest energy that is looked at, so no onset is given. A clear window, in which it stays under 1 just above the plasmon, is looked for only where the plasmon lies under 5 eV.", "At 633 nm, by axis, ε is 3.7 + 4.4i across c and 5.0 + 8.4i along c. Depending on the polarisation, it reflects 22% across c and 33% along c, a contrast of 12 points by the unrounded values.", "Between 0.5 and 5 eV, a small sphere of it in water absorbs with its most prominent peak at 1.57 eV, where its cross-section for each volume is 29 μm² per μm³ and ε is −2.1 + 4.9i for the polarisation that absorbs most. By 5 eV that cross-section has risen further, to 42. The sphere's plasmon needs ε₁ near −3.5 and a small ε₂.", "From 5.24 eV to 5.56 eV, ε₁ is negative for one polarisation and positive for another, and that is the widest of several such stretches. But to count as hyperbolic it has to be larger in size than ε₂ in both, and no such range is 0.05 eV wide. Within that stretch it comes nearest at 5.48 eV, where ε is −0.62 + 9.2i across c and 0.69 + 9.5i along c."]}, "run_times": {"this_property": ["r²SCAN+rVV10 single point with independent-particle optics (9 atoms, 256 k-points, 128-point k-mesh for the optics, 191 bands, k·p interpolation between the k-points): 2.4 min on 4 vCPUs (Intel Xeon)."]}}